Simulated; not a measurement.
{"formula": "BaZrS3", "space_group": "Pnma", "property": "point defect", "of": {"defect": "Zr on Ba's site"}, "method": {"name": "HSE06 supercell at one k-point, with the atoms held where r²SCAN+rVV10 left them after a search in PBEsol, and corrected for its size", "program": "VASP 6.6.1, with our DFT code for the band gap and the permittivities, and pydefect 0.10.1 for the correction", "known_error": "This sort of defect wasn't checked systematically, but donors' levels deeper than 0.1 eV were 0.3 eV from measured ones on average, and anion vacancies' 0.5 eV."}, "notes": ["Charges from +2 to 0 were calculated, in a supercell of 60 atoms whose images lie 10.0 Å apart. There, at one mean-value k-point, away from Γ, VASP relaxed eleven defect structures with PBEsol, and then, with r²SCAN+rVV10, the best at each charge that the defect held. A relaxation stops, often at its first step in the second functional, once it is predicted to gain under 4 meV more in the first or 8 meV in the second, and that gain is counted. One that runs out of steps may have up to 50 meV left. The size correction (after Kumagai and Oba) uses a static permittivity of 59 to 66 by axis.", "Only the nearest neighbours are listed, so longer bonds may be left out.", "A shallow level's depth isn't the hybrid's own, since the model takes its mass and permittivity from the study in r²SCAN.", "The remaining notes are on the crystal's structure and ground state.", "The gap in r²SCAN+rVV10 is typically 20 to 30% too narrow, by our tests."], "caution": "Some of these results are doubtful; see the notes after them.", "values": {"host_band_gap_eV": 1.81, "stable_charges": [2, 1, 0], "further_charges_may_be_stable": true, "transition_levels": [{"charges": "+2/+1", "above_valence_band_eV": 1.81, "below_conduction_band_eV": 0.0, "kind": "shallow donor"}, {"charges": "+1/0", "above_valence_band_eV": 1.81, "below_conduction_band_eV": 0.0, "kind": "shallow donor"}]}, "structure": {"cell": {"a": 7.098, "b": 9.993, "c": 7.011}, "sites": [["Ba", "4c", 0.0467, 0.25, 0.4902], ["Zr", "4a", 0, 0, 0], ["S", "4c", 0.4951, 0.25, 0.5633], ["S", "8d", 0.2105, 0.533, 0.7105]], "relaxed_in": "r²SCAN+rVV10", "starting_structure": "a calculated one from the Materials Project"}, "ground_state": {"method": "r²SCAN+rVV10", "program": "our DFT code", "energy_above_hull_meV_per_atom": 0, "magnetic_order": "none"}, "notes_on_the_results": {"notes": ["VASP then ran HSE06 on three of the defect's structures and on the perfect cell, with the atoms held. Those are the states that were stable in r²SCAN or might become so, with any other spin that lay lowest in PBEsol but that neither of the two could hold, and the hybrid hasn't tested any other charge. The valence-band top is the perfect cell's highest level, moved by r²SCAN's step from its k-point to the true top, and the gap of 1.8 eV is HSE06's by our DFT code.", "As the Fermi level rises through the gap, the defect's charge goes from +2 to +1, then 0. (+2/+1) is shallow: no deeper state of its electron was found, and a hydrogen-like model with a calculated band mass of 0.36 free-electron masses binds it by under 0.01 eV. (+1/0) is shallow: no deeper state of its electron was found, and a hydrogen-like model with a calculated band mass of 0.36 free-electron masses binds it by under 0.01 eV. No negative state was found to be stable in the gap.", "Counting from the valence-band top, the study from r²SCAN+rVV10's energies, in the same gap, has (+2/+1) shallow, under 0.01 eV from the conduction-band bottom by a hydrogen-like model; (+1/0) shallow, under 0.01 eV from the conduction-band bottom by a hydrogen-like model.", "At a charge of +2, it has 6 S at 2.57 to 2.66 Å, where Ba had 8 S at 3.15 to 3.43 Å (of which 3 S are now 4.22 to 4.48 Å away), and lies 1.3 Å off the site, and one S atom has moved 0.9 Å towards the defect's site.", "Where Zr has a partly filled d or f shell, its levels are less sure, since its structures and spins come from semilocal functionals, and a hybrid too can misplace such a shell. No run was made at a negative charge, since the search stops where PBEsol shows no level of the defect's own for more electrons, so such a state isn't ruled out."]}, "run_times": {"this_property": ["Our DFT code, r²SCAN single point, 2 runs (20 atoms): 14 s (24 k-points) and 29 s (90 k-points) on 4 vCPUs (Intel Xeon 6975P-C).", "Our DFT code, r²SCAN single point with band energies, 4 runs (20 atoms): from 12 s (32 k-points, bands at 4 k-points) to 36 s (24 k-points, bands at 57 k-points) on 4 vCPUs, summing to 1.8 min.", "Our DFT code, HSE06 single point with band energies (20 atoms, 32 k-points, bands at 4 k-points): 2.2 min on 32 vCPUs (AMD EPYC).", "Our DFT code, r²SCAN DFPT Γ-point phonons, permittivity and Born charges with their ground state (20 atoms, 72 k-points, further k-points of its own for the field's response): 2.7 min on 16 vCPUs (AMD EPYC).", "pydefect, finite-size charge corrections, 11 runs: 2 to 4 s each on 4 vCPUs (AMD EPYC), summing to 36 s.", "Its runs, timed or not, include those on the perfect crystal, and the semilocal search for the defect's structures."]}}